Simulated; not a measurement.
{"material": "amorphous SiO₂/largely crystalline HfO₂ with an oxide layer of 50% Dy and 50% Mg", "family": "dipole layers between amorphous silica and largely crystalline hafnia", "design": {"dopant": "Mg", "codopant": "Dy", "share": 50}, "added_cations_1e14_per_cm2": {"Dy": 3.63, "Mg": 3.63}, "method": "Learned potentials made this structure. NEP89 quenched the two films, and PET-MAD relaxed them, and then, with every mass set to 25 u, melted the middle of the stack at 5000 K, held it at 3200 K for 4.5 ps, cooled it to 1400 K in 9 ps and then to 100 K, and relaxed it. r²SCAN in our DFT code at 500 eV (PAW, Γ point, dipole correction) then relaxed it for up to 12 steps, towards 0.12 eV/Å. Atoms tagged 0 stayed where the potentials put them, and those tagged 2 moved as one body. The undoped stacks' and crystalline oxides' values were calculated beforehand in our DFT code, with the same PAW files. A threshold shift is the vacuum step of a blank, which is the same stack with a layer of HfO₂, less this stack's. The learned potential is poor for open 4f shells, so it melted Y in place of Dy, and only the DFT relaxation tells the two apart. There Dy is trivalent, with its 4f electrons held in the core, so their levels are left out of the gap.", "check_against_measurements": "This method missed its check: for six elements, differences between mean shifts were 0.32 V off, where 0.25 was allowed and predicting no change gives 0.44. That supports a large change's direction, and not its size. The other quantities are unchecked. Measured with Dy alone, in other stacks: about −0.25 V from a 1 nm cap, of which an unknown share reached the interface (Van Elshocht et al., Journal of Vacuum Science and Technology B 27, 209, 2009).", "limits": "There is no silicon channel, gate metal or fixed charge, and the layer was put at the interface by hand. The potentials have no explicit long-range electrostatics. PET-MAD's energies favour large dipoles more than r²SCAN's do, so it probably exaggerates differences between layers. The slab's free faces can set its gap. The melt's height is fixed by an assumed volume for each oxide, which the added thickness mostly repeats.", "note": "This is one small glass. Its step scatters from glass to glass by 0.6 to 1.2 V, depending on the layer, so only the mean of many is a prediction. A state's shares are as our DFT code divides it among the atoms, and another division would give other shares.", "caution": "Some of these results are doubtful; see the notes after them.", "zero_of_the_shifts": "The blank only adds HfO₂ to HfO₂, which should shift nothing, yet its vacuum step lies 0.26 ± 0.05 V from that of the stack with no layer, for an unknown cause. So the zero of these shifts is unsure by about that much, and those from the blank were mostly more negative than the measured ones.", "threshold_shift_of_all_cells_V": {"mean": -0.388, "standard_error": 0.078, "cells": 128, "mean_from_the_stack_with_no_layer": -0.124}, "r2SCAN": {"vacuum_step_hafnia_less_silica_eV": -1.69, "slab_gap_eV": 4.319, "highest_filled_state_shares": {"O": 0.96, "Si": 0.01, "Hf": 0.02, "Mg": 0.0, "Dy": 0.01}, "lowest_empty_state_shares": {"O": 0.39, "Si": 0.0, "Hf": 0.61, "Mg": 0.0, "Dy": 0.0}, "threshold_shift_V": -0.135, "largest_force_left_eV_per_angstrom": 0.119, "dopants": {"Dy": {"effective_coordination_number": 5.38, "oxygen_bond_angstrom": 2.238, "share_of_its_oxygens_on_Si": 0.39, "share_of_its_oxygens_on_Hf": 0.65}, "Mg": {"effective_coordination_number": 4.04, "oxygen_bond_angstrom": 1.997, "share_of_its_oxygens_on_Si": 0.85, "share_of_its_oxygens_on_Hf": 0.38}}, "Si_O_Si_bridges": 39, "oxygens_on_one_Si": 18, "O_O_bonds": 0}, "structure_from_the_learned_potentials": {"cell_angstrom": [10.5, 10.5, 28.0], "elements": "O Si O O O O O O Si Si O O O Si O O O Si O O Si O O O Si Si O Si Si Si Si O O O O O O Si Si O Si O Si O O O O O Si Si O O O Si O O O Si O O Si O Si O O Si Si O O O O O Hf O O O Hf O O O O O O O O O Hf O Hf O O O O O O O Hf O O O O O Hf O Hf O O O Hf O Hf Hf Hf O O O Hf O Hf Hf O O O Hf Hf O Hf O Hf O O Hf O O O Hf O Hf Hf Hf O Hf O O O O O Mg Mg O O O Mg O O O Dy O Dy Dy Mg Dy", "tags": "110000110001111101010001101100011000100010010101110001001001010101101000212111222211222212122122111221111212222212121111211221222122111112122111111111111111111111", "positions_angstrom": [[1.221, 1.3, 13.088], [0.592, 1.401, 9.184], [7.84, 9.416, 5.533], [8.157, 5.403, 7.323], [1.144, 0.239, 5.78], [3.814, 4.537, 5.521], [7.425, 9.132, 10.076], [6.78, 1.039, 9.636], [5.002, 1.686, 6.056], [2.759, 5.348, 6.483], [5.724, 2.92, 5.31], [6.012, 3.064, 12.196], [8.473, 1.848, 13.145], [2.728, 9.069, 13.666], [8.312, 4.464, 11.825], [4.867, 9.698, 10.054], [7.448, 3.324, 8.831], [9.194, 5.583, 11.059], [1.737, 1.59, 7.902], [2.433, 9.924, 15.039], [8.158, 5.497, 5.695], [0.932, 2.723, 5.582], [3.029, 6.828, 5.902], [9.356, 5.143, 9.528], [8.573, 8.494, 11.006], [9.995, 9.21, 8.586], [9.926, 8.648, 10.102], [2.2, 0.953, 11.851], [6.322, 9.556, 6.099], [4.019, 7.942, 6.518], [8.679, 4.283, 8.373], [5.23, 5.771, 9.913], [0.054, 5.716, 11.89], [1.177, 5.092, 6.382], [6.14, 9.698, 7.717], [0.122, 8.522, 5.537], [8.67, 9.2, 12.462], [4.744, 5.787, 8.38], [5.435, 4.437, 5.764], [9.903, 0.354, 8.635], [4.503, 5.841, 11.411], [5.652, 0.36, 5.439], [0.051, 3.935, 6.16], [3.748, 4.408, 11.647], [9.838, 3.474, 7.555], [4.94, 2.95, 9.848], [8.956, 8.503, 7.573], [1.559, 0.786, 10.377], [8.821, 8.839, 14.07], [6.104, 2.363, 8.936], [4.578, 7.365, 7.954], [5.369, 8.294, 5.686], [9.338, 4.465, 5.206], [6.232, 9.945, 9.341], [8.583, 6.984, 5.295], [2.973, 9.179, 6.427], [10.163, 2.449, 9.995], [1.333, 9.26, 6.384], [5.412, 1.902, 7.601], [3.534, 1.86, 11.83], [9.041, 8.372, 5.951], [10.117, 9.674, 14.769], [1.845, 1.586, 6.282], [8.295, 6.926, 11.18], [5.596, 4.886, 7.326], [4.591, 3.016, 11.456], [8.409, 2.591, 14.552], [3.397, 1.702, 5.873], [7.562, 9.158, 15.003], [3.217, 5.222, 8.066], [0.969, 8.95, 7.941], [6.674, 5.241, 5.066], [6.494, 7.686, 22.508], [1.93, 2.679, 15.662], [10.45, 5.948, 22.881], [9.25, 4.242, 17.172], [5.406, 7.747, 18.776], [9.228, 2.512, 19.238], [2.392, 9.444, 22.929], [5.197, 9.435, 22.878], [2.71, 4.188, 21.105], [10.491, 4.2, 20.918], [9.575, 9.391, 19.18], [3.897, 2.237, 19.275], [2.392, 5.938, 22.922], [7.966, 0.69, 21.117], [6.492, 0.687, 22.505], [7.638, 9.44, 22.934], [0.038, 4.265, 18.692], [10.497, 0.691, 20.921], [1.488, 8.355, 17.794], [10.442, 2.451, 22.872], [2.716, 0.689, 21.113], [5.535, 6.143, 12.614], [5.247, 7.681, 20.92], [7.969, 7.694, 21.124], [2.71, 2.083, 17.492], [8.871, 0.731, 17.434], [8.285, 4.256, 14.462], [5.24, 4.186, 20.912], [2.386, 2.443, 22.923], [3.926, 9.314, 19.147], [5.228, 0.583, 18.841], [6.436, 2.114, 18.57], [0.759, 0.982, 15.002], [10.499, 7.705, 20.929], [9.802, 2.232, 15.326], [7.963, 4.195, 21.111], [3.83, 5.938, 21.395], [7.633, 2.44, 22.923], [9.081, 5.944, 21.408], [1.243, 4.192, 22.501], [4.738, 6.954, 14.877], [5.246, 0.682, 20.917], [3.576, 3.864, 17.196], [5.195, 5.931, 22.873], [3.118, 9.142, 16.97], [1.22, 5.387, 17.537], [10.463, 7.637, 18.763], [2.288, 4.727, 15.821], [5.191, 2.439, 22.87], [1.233, 0.507, 17.147], [4.245, 8.476, 13.586], [1.248, 7.694, 22.511], [1.243, 0.692, 22.506], [4.041, 0.557, 17.161], [3.832, 9.439, 21.4], [7.638, 5.937, 22.932], [9.076, 2.444, 21.398], [4.326, 6.097, 19.23], [10.448, 9.452, 22.892], [3.827, 2.44, 21.394], [3.809, 5.252, 14.677], [7.252, 2.159, 15.603], [7.09, 7.069, 17.971], [7.874, 5.83, 16.606], [0.94, 5.516, 14.539], [6.488, 4.188, 22.5], [10.371, 0.833, 18.704], [9.085, 9.444, 21.412], [2.717, 7.691, 21.116], [7.94, 2.623, 17.401], [6.778, 4.399, 17.387], [9.526, 5.93, 19.342], [2.77, 9.954, 12.266], [6.555, 6.251, 15.229], [6.532, 9.597, 18.714], [6.748, 4.686, 13.146], [1.773, 6.271, 12.537], [4.901, 8.179, 16.822], [9.253, 7.25, 14.23], [9.44, 7.467, 17.012], [4.059, 8.72, 11.389], [3.303, 6.921, 11.395], [1.182, 2.527, 18.728], [2.848, 7.386, 15.812], [8.3, 2.344, 11.159], [1.576, 7.991, 13.433], [5.108, 4.114, 18.667], [7.959, 9.237, 17.103], [9.699, 5.387, 13.681], [0.656, 7.601, 15.449]]}, "structure_after_r2SCAN": {"cell_angstrom": [10.5, 10.5, 28.0], "elements": "O Si O O O O O O Si Si O O O Si O O O Si O O Si O O O Si Si O Si Si Si Si O O O O O O Si Si O Si O Si O O O O O Si Si O O O Si O O O Si O O Si O Si O O Si Si O O O O O Hf O O O Hf O O O O O O O O O Hf O Hf O O O O O O O Hf O O O O O Hf O Hf O O O Hf O Hf Hf Hf O O O Hf O Hf Hf O O O Hf Hf O Hf O Hf O O Hf O O O Hf O Hf Hf Hf O Hf O O O O O Mg Mg O O O Mg O O O Dy O Dy Dy Mg Dy", "tags": "110000110001111101010001101100011000100010010101110001001001010101101000212111222211222212122122111221111212222212121111211221222122111112122111111111111111111111", "positions_angstrom": [[1.237, 0.99, 13.022], [0.645, 1.353, 9.183], [7.84, 9.416, 5.533], [8.157, 5.403, 7.323], [1.144, 0.239, 5.78], [3.814, 4.537, 5.521], [7.454, 9.106, 10.074], [6.861, 1.017, 9.58], [5.002, 1.686, 6.056], [2.759, 5.348, 6.483], [5.724, 2.92, 5.31], [6.004, 2.968, 12.265], [8.599, 1.612, 12.95], [2.829, 8.798, 13.513], [8.377, 4.391, 11.869], [4.912, 9.748, 10.052], [7.448, 3.324, 8.831], [9.208, 5.522, 11.051], [1.737, 1.59, 7.902], [2.523, 9.613, 14.895], [8.158, 5.497, 5.695], [0.932, 2.723, 5.582], [3.029, 6.828, 5.902], [9.379, 5.077, 9.532], [8.597, 8.41, 10.968], [9.995, 9.21, 8.586], [9.95, 8.616, 10.087], [2.259, 0.745, 11.796], [6.322, 9.556, 6.099], [4.019, 7.942, 6.518], [8.679, 4.283, 8.373], [5.32, 5.67, 9.874], [0.119, 5.595, 11.781], [1.177, 5.092, 6.382], [6.14, 9.698, 7.717], [0.122, 8.522, 5.537], [8.728, 8.993, 12.463], [4.744, 5.787, 8.38], [5.435, 4.437, 5.764], [9.903, 0.354, 8.635], [4.574, 5.713, 11.347], [5.652, 0.36, 5.439], [0.051, 3.935, 6.16], [3.761, 4.316, 11.616], [9.838, 3.474, 7.555], [4.975, 2.846, 9.898], [8.956, 8.503, 7.573], [1.611, 0.648, 10.322], [8.892, 8.447, 14.004], [6.122, 2.335, 8.93], [4.578, 7.365, 7.954], [5.369, 8.294, 5.686], [9.338, 4.465, 5.206], [6.281, 9.94, 9.329], [8.583, 6.984, 5.295], [2.973, 9.179, 6.427], [10.269, 2.42, 10.014], [1.333, 9.26, 6.384], [5.412, 1.902, 7.601], [3.52, 1.759, 11.852], [9.041, 8.372, 5.951], [10.173, 9.256, 14.751], [1.845, 1.586, 6.282], [8.287, 6.843, 11.079], [5.596, 4.886, 7.326], [4.604, 2.9, 11.5], [8.502, 2.221, 14.41], [3.397, 1.702, 5.873], [7.616, 8.667, 14.941], [3.217, 5.222, 8.066], [0.969, 8.95, 7.941], [6.674, 5.241, 5.066], [6.714, 7.168, 22.297], [2.012, 2.286, 15.539], [10.67, 5.429, 22.67], [9.463, 3.759, 17.003], [5.577, 7.242, 18.555], [9.43, 2.011, 19.038], [2.612, 8.925, 22.718], [5.417, 8.917, 22.667], [2.93, 3.67, 20.894], [10.711, 3.681, 20.707], [9.799, 8.851, 18.968], [4.107, 1.743, 19.067], [2.612, 5.419, 22.712], [8.186, 0.171, 20.906], [6.712, 0.168, 22.294], [7.858, 8.922, 22.724], [0.235, 3.769, 18.512], [10.717, 0.172, 20.71], [1.641, 7.928, 17.553], [10.662, 1.932, 22.661], [2.936, 0.17, 20.902], [5.588, 5.989, 12.57], [5.467, 7.162, 20.709], [8.189, 7.175, 20.913], [2.894, 1.635, 17.314], [9.059, 0.218, 17.27], [8.46, 3.893, 14.442], [5.46, 3.667, 20.701], [2.606, 1.924, 22.712], [4.102, 8.83, 18.933], [5.428, 0.094, 18.627], [6.65, 1.603, 18.355], [0.842, 0.578, 14.918], [10.719, 7.186, 20.718], [9.842, 1.781, 15.237], [8.183, 3.676, 20.901], [4.05, 5.419, 21.184], [7.853, 1.921, 22.712], [9.301, 5.425, 21.197], [1.462, 3.674, 22.29], [4.901, 6.626, 14.67], [5.466, 0.164, 20.706], [3.739, 3.419, 17.025], [5.415, 5.413, 22.662], [3.282, 8.726, 16.779], [1.404, 5.005, 17.431], [10.704, 7.073, 18.55], [2.448, 4.319, 15.676], [5.411, 1.92, 22.66], [1.421, 0.06, 16.993], [4.354, 8.24, 13.443], [1.468, 7.175, 22.3], [1.463, 0.174, 22.295], [4.23, 0.112, 16.957], [4.052, 8.92, 21.189], [7.858, 5.418, 22.722], [9.296, 1.925, 21.187], [4.52, 5.583, 19.026], [10.668, 8.933, 22.681], [4.047, 1.921, 21.183], [3.986, 4.892, 14.599], [7.332, 1.736, 15.41], [7.243, 6.572, 17.737], [8.064, 5.317, 16.378], [1.101, 5.151, 14.394], [6.708, 3.669, 22.289], [10.561, 0.321, 18.527], [9.305, 8.925, 21.201], [2.937, 7.173, 20.906], [8.158, 2.12, 17.186], [6.997, 3.9, 17.192], [9.7, 5.411, 19.152], [2.88, 9.758, 12.16], [6.684, 5.754, 15.013], [6.706, 9.077, 18.556], [6.806, 4.526, 13.257], [1.872, 6.055, 12.32], [5.053, 7.708, 16.625], [9.361, 6.869, 14.065], [9.629, 6.921, 16.837], [4.244, 8.586, 11.319], [3.406, 6.812, 11.253], [1.386, 2.046, 18.57], [2.995, 7.084, 15.529], [8.37, 2.307, 11.041], [1.662, 7.74, 13.254], [5.321, 3.613, 18.457], [8.178, 8.703, 17.008], [9.852, 4.991, 13.534], [0.799, 7.233, 15.26]]}, "notes_on_the_results": {"known_limit": "Where our DFT code holds a lanthanide's 4f shell in the core, it uses pslibrary's PAW files with an added f projector. That projector was set by agreement with VASP, so a repeat in VASP isn't wholly independent. "}, "run_times": ["melt and quench of 2 cells with the learned potential PET-MAD, 64 runs (162 atoms): 2,444 to 7,464 s each on 4 vCPUs (AMD EPYC, Intel Xeon).", "r²SCAN relaxation in our DFT code, 128 runs (162 atoms): 111 to 1,557 s each on 16 vCPUs (AMD EPYC, Intel Xeon).", "HSE06 single point in our DFT code, 4 runs (162 atoms): 434 to 1,188 s each on 16 vCPUs (AMD EPYC, Intel Xeon)."]}